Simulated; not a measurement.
{"formula": "RbLiF2", "space_group": "C2/c", "property": "band gap", "method": {"name": "HSE06, without phonons or spin–orbit coupling, but for the values that name the coupling", "program": "dft"}, "notes": ["HSE06's band edges were sought on its k-mesh, at points where the ground state's bands lie at or near their edges, and where its own levels pointed to a narrower gap. So a place that symmetry doesn't fix is usually taken from those bands, and is only rough.", "Coordinates of k are in the reciprocal axes of the conventional cell."], "values": {"band_gap_eV": 8.58, "gap_type": "indirect, but nearly direct", "valence_top_at": "near k = (0.22, 0, −0.43)", "conduction_bottom_at": "Γ", "least_direct_gap_eV": 8.6, "least_direct_gap_at": "Γ", "band_gap_with_spin_orbit_eV": 8.58}, "structure": {"cell": {"a": 5.784, "b": 11.101, "c": 7.797, "beta": 96.1}, "sites": [["Rb", "8f", 0.2322, 0.0909, 0.4319], ["Li", "8f", 0.2429, 0.1982, 0.8608], ["F", "4e", 0, 0.3139, 0.25], ["F", "4e", 0, 0.8862, 0.25], ["F", "8f", 0.2096, 0.3607, 0.9159]], "relaxed_in": "r²SCAN", "starting_structure": "a calculated one from the Materials Project"}, "ground_state": {"method": "r²SCAN", "program": "dft", "energy_above_hull_meV_per_atom": 4, "band_gap_eV": 7.31, "magnetic_order": "none"}, "notes_on_the_results": {"notes": ["Spin–orbit coupling doesn't change the gap in r²SCAN on this structure, and so is taken not to change HSE06's."], "on_the_method": {"known_error": "In our tests on 19 halides to which it gave over 6 eV, HSE06 was 2 eV narrower than the measured gap on average."}}, "run_times": {"this_property": ["HSE06 single point with band energies (16 atoms, 24 k-points, bands at 5 k-points): 15 s on 16 vCPUs (AMD EPYC).", "r²SCAN+SOC single point with band energies (16 atoms, 45 k-points, with a search for the band edges over many further k-points): 14 s on 16 vCPUs (AMD EPYC).", "Together these used 7.7 vCPU-minutes.", "Of these, the runs added for a study of the band edges with spin–orbit coupling (methods run: r²SCAN+SOC) used 3.7 vCPU-minutes.", "A calculation may also rest on runs that weren't added for it."]}}